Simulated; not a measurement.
{"formula": "SrMg4Sn2", "space_group": "P4_2/mnm", "property": "dilute substitutional solute", "of": {"solute": "Mn"}, "method": {"name": "r²SCAN supercell, relaxed in a fixed cell and corrected for its strain", "program": "dft", "known_error": "In pure non-magnetic metals, plain r²SCAN missed 22 measured heats of solution by 0.13 eV on average and up to 0.5, 32 changes of volume by 0.6 Å³ and up to 3.8, with transition metals' the worst, and 18 bindings with a vacancy by 0.07 eV and up to 0.2, and all three heats at saturation were 0.3 to 0.7 eV too high; no compound was checked."}, "notes": ["One atom of Mn took the place of one of Mg or Sn or Sr in a supercell of 56 atoms that repeats every 12.6 Å, and the atoms were relaxed in the fixed cell. Each of three unlike sites was calculated.", "The values leave out spin–orbit coupling."], "caution": "Some of these results are doubtful; see the notes after them.", "structure": {"cell": {"a": 8.939, "c": 4.61}, "sites": [["Sr", "2a", 0, 0, 0], ["Mg", "8i", 0.1566, 0.5888, 0], ["Sn", "4f", 0.2862, 0.2862, 0]], "relaxed_in": "r²SCAN", "starting_structure": "a calculated one from the Alexandria database"}, "values": {"replaces": "Mg", "heat_of_solution_from_its_element_eV": 0.43, "chemical_potential_of_the_replaced_atom_for_that_heat_from_its_element_eV": 0.0, "heat_of_solution_at_saturation_eV": 0.45, "change_of_volume_Å3_per_solute_atom": -8.1, "solute_moment_μB": 4.2}, "ground_state": {"method": "r²SCAN", "program": "dft", "energy_above_hull_meV_per_atom": 17, "magnetic_order": "none"}, "notes_on_the_results": {"notes": ["Its heat of solution on Mg is 0.43 eV, counted from antiferromagnetic δ-Mn (space group Im-3m, lower in r²SCAN than its usual form). That is for the growth of the host that favours the solute most, with a chemical potential, counted from the element at 0 K, of 0.00 eV for Mg, in equilibrium with elemental Mg. The heat would be 1.51 eV on Sn and 2.05 eV on Sr, in the growth that favours each. At saturation the heat on Mg is 0.45 eV, with chemical potentials, counted from the elements at 0 K, of −0.02 eV for Mn and 0.00 eV for Mg, in equilibrium with elemental Mg and solid MgMn (structure by analogy). That heat depends on how stable solid MgMn really is, for which only a predicted structure was used. The higher the heat at saturation, the less dissolves.", "With the Mn on Mg, relaxing moves the nearest atoms: 3 Sn by 0.07 Å inwards; 6 Mg by 0.05 Å inwards on average. The Mn ends 0.05 Å off the site, and as nearest neighbours has 3 Sn at 2.89 Å and 6 Mg at 3.12 to 3.21 Å. By the cell's stress and the host's bulk modulus, each atom of Mn would shrink the crystal by 8.1 Å³, or 31% of a mean atom's volume. The Mn has a moment of 4.25 μB. A real solute's may fluctuate or be screened, which this calculation can't show, and its size and heat depend on it. The cell has a net moment of 4.25 μB, along the solute's.", "On Sn the Mn would change the volume by −1.0 Å³, has a moment of 4.34 μB, and has 6 Mg at 2.88 Å. On Sr it would change the volume by −7.0 Å³, ends 1.13 Å off the site, has a moment of 4.47 μB, and has 3 Sn at 2.95 to 3.05 Å and 2 Mg at 3.09 Å.", "No site between the atoms was calculated. Each cell was relaxed again after the Mn had been pushed 0.3 Å off its place, so that no symmetry could hold it. That lowered the cell's energy by 0.23 eV for the lone Mn on Sr, and the results above are for that form. A lower form may still have been missed. Zero-point motion and the entropy of vibrations are left out."]}, "run_times": {"this_property": ["Choice of a supercell: 2 s on 16 vCPUs (AMD EPYC).", "r²SCAN single point (14 atoms, 500 k-points): 34 s on 4 vCPUs (AMD EPYC 9R45).", "r²SCAN single point, 10 runs: from 25 s (14 atoms, 500 k-points) to 15 min (56 atoms, 5×5×5 k-mesh, spin-polarised) on 16 vCPUs (Intel Xeon), summing to 53 min.", "r²SCAN relaxation in a fixed cell, 13 runs (56 atoms, 16 k-points): from 23 s (4 steps) to 5.2 min (spin-polarised, 5 steps) on 16 vCPUs (Intel Xeon), summing to 32 min.", "Together these used 23 vCPU-hours.", "Its runs, timed or not, include those on the perfect crystal, but not any shared ones behind its elements' energies and its competing phases."]}}